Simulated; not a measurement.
{"formula": "Mg3Ir4Sn", "space_group": "Pmmm", "property": "optical response and colour of a metal", "method": {"name": "r²SCAN", "program": "dft", "known_error": "In our tests on 21 metals, its reflectance near 633 nm missed the measured one by 4 percentage points in the median, but by 19 to 28 in copper, TiN and AuAl₂, and in an earlier test by 38 in VN."}, "notes": ["The spectrum is that of independent particles, without local fields or spin–orbit coupling. The free electrons' damping isn't calculated, but taken as 0.1 eV. The transitions between bands are smeared by 0.1 eV, and their lifetimes, which would smooth peaks and dips, are left out.", "A reflectance is a flat surface's at normal incidence, and the colour is that of its mirror reflection in daylight. They and ε are means over polarisations. The film is free-standing and has that mean ε, and the sunlight is AM1.5G. The sphere is far smaller than the wavelength, and a value for a range is a mean over photon energy.", "The lowest plasmon is taken as the first energy at which ε₁ rises through zero with an ε₂ under 2, or under 5 if that zero is sharp. The strongest peak of energy loss can lie far higher. Over 8 eV ε₁ often grazes zero, so the plasmon can be many eV wide, and another zero could have counted. Its energy hasn't been tested against measurement."], "structure": {"cell": {"a": 3.139, "b": 4.413, "c": 8.806}, "sites": [["Mg", "1a", 0, 0, 0], ["Mg", "2r", 0, 0.5, 0.2424], ["Ir", "1f", 0.5, 0.5, 0], ["Ir", "1h", 0.5, 0.5, 0.5], ["Ir", "2s", 0.5, 0, 0.251], ["Sn", "1c", 0, 0, 0.5]], "relaxed_in": "r²SCAN", "starting_structure": "a calculated one from the Alexandria database"}, "values": {"unscreened_plasma_energy_of_free_electrons_eV": 6.25, "least_unscreened_plasma_energy_over_polarisations_eV": 5.94, "polarisation_of_plasmon_and_onset": "along a", "lowest_plasmon_eV": 18.8, "interband_onset_eV": null, "reflectance_percent": {"450 nm": 49, "550 nm": 53, "633 nm": 52, "650 nm": 52}, "permittivity_at_633_nm": {"ε1": -0.84, "ε2": 17}, "interband_ε2": {"0.5 eV": 45, "0.75 eV": 16, "1 eV": 9.8, "1.25 eV": 9.5, "1.5 eV": 12, "2 eV": 16, "3 eV": 11, "5 eV": 6.5}, "plasmonic_quality_−ε1/ε2_at_633_nm": 0.05, "colour_CIELAB": {"L*": 78, "a*": -2, "b*": 3, "C*": 4}, "sunlight_absorbed_by_an_opaque_piece_percent": 38, "daylight_through_a_10_nm_film_percent": 27, "width_of_hyperbolic_range_eV": 0.0, "absorption_of_a_small_sphere_in_water_um2_per_um3": {"400 to 700 nm": 19, "700 to 1350 nm": 7.8}, "mean_interband_ε2_from_800_to_2500_nm": 15}, "ground_state": {"method": "r²SCAN", "program": "dft", "energy_above_hull_meV_per_atom": 49, "magnetic_order": "none"}, "notes_on_the_results": {"notes": ["The free electrons' plasma energy is 6.25 eV (6.7 along a, 5.9 along b and 6.1 along c). The plasmon is given for light polarised along a, where the crystal conducts best. That polarisation's ε₁ first rises through zero at 1.85 eV, but with an ε₂ of 15 that is too damped to count as a plasmon. The lowest zero that is sharp, or has little loss, is the plasmon at 18.80 eV.", "Up to 8 eV, the mean ε₂ of the transitions between bands has a local peak of 16 at 2.0 eV. For light polarised along a, the ε₂ of the transitions between bands is already over 1 at 0.3 eV, the lowest energy that is looked at, so no onset is given. A clear window, in which it stays under 1 just above the plasmon, is looked for only where the plasmon lies under 5 eV.", "At 633 nm, by axis, ε is 0.67 + 15i along a, −2.5 + 18i along b and −0.70 + 18i along c. Depending on the polarisation, it reflects 48% along a, 55% along b and 53% along c, a contrast of 6 points by the unrounded values.", "Between 0.5 and 5 eV, a small sphere of it in water absorbs with its most prominent peak at 1.48 eV, where its cross-section for each volume is 13 μm² per μm³ and ε is −5.5 + 9.5i for the polarisation that absorbs most. By 5 eV that cross-section has risen further, to 56. The sphere's plasmon needs ε₁ near −3.5 and a small ε₂.", "From 3.60 eV to 4.23 eV, ε₁ is negative for one polarisation and positive for another, and that is the widest of several such stretches. But to count as hyperbolic it has to be larger in size than ε₂ in both, and no such range is 0.05 eV wide. Within that stretch it comes nearest at 3.94 eV, where ε is 0.70 + 7.7i along a, 0.08 + 8.3i along b and −0.66 + 7.3i along c."]}, "run_times": {"this_property": ["r²SCAN single point with independent-particle optics (8 atoms, 512 k-points, 58 empty bands): 58 min on 4 vCPUs (AMD EPYC)."]}}